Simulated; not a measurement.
{"property": "capture of carriers at a defect's level", "host": "bixbyite In₂O₃", "formula": "In2O3", "space_group": "Ia-3", "defect": "N on a site of O next to Zr on a site of In", "symbol": "N_O–Zr_In", "level": "(+2/+1)", "lies_on": "site 2 of In's 2 kinds (6 O at a mean 2.19 Å in the crystal)", "method": "Every value is calculated by DFT, and not measured, in our plane-wave PAW DFT code. Each is under its method's name: the screened hybrid HSE06; DD-r²SCAN, which is r²SCAN with a share of 1/ε∞ = 0.232 of unscreened exact exchange; the middle-range hybrid HISS; or plain r²SCAN, whose gap is too narrow. The cell has 160 sites, on r²SCAN's lattice, with one mean-value k-point and smooth cutoffs centred on 510 eV (HSE06 and HISS) and 540 eV (DD-r²SCAN and r²SCAN). Each charge's start came from a search of many sites, shapes and spins in r²SCAN and HSE06, on an earlier build. HSE06 relaxed those starts. To find two states that a downhill path joins, one charge's structure is then given the other charge and relaxed. Each method relaxed both states at those spins, and followed each along the line through the minima, with closed shells kept unpolarised. Lower electronic states were searched for at both minima's structures, and not at the other points. The points take a looser SCF tolerance than the default, which moved a test's energy by under 0.2 meV. Where the carrier leaves its orbital on the defect, the difference of the two curves is extended as a straight line. Levels have Kumagai and Oba's correction (Phys. Rev. B 89, 195205), and count from that method's own band edges. The ions beyond the cell are added, as a second vibration that a point charge displaces, to the relaxation energies, Huang–Rhys factors, light, barriers and cross-sections. Cross-sections follow Alkauskas, Yan and Van de Walle (Phys. Rev. B 90, 075202), on each method's anharmonic curves. All take HSE06's electron–phonon coupling with the bands within 26 meV of the edge, uncorrected for the cell's charge, and a point charge's Sommerfeld factor at HSE06's harmonic mean mass. That analysis is by our own code. There is no spin–orbit coupling, dispersion term, vibrational entropy or narrowing of the gap by vibrations.", "lab_check": {"result": "This kind missed most of the marks that were set before it was compared with measurements. Only its levels passed. The figures are HSE06's, mostly for Si, Ge and GaN, and no gate oxide or silicon nitride was checked.", "levels": "Passed in HSE06 and DD-r²SCAN, and missed in the other two. 55 of 57 were found, and missed by 0.13 eV on average (10% of the gap), and by up to 0.67. DD-r²SCAN's missed by 0.13, HISS's by 0.18 and r²SCAN's by 0.28. Differences within a host missed by 0.14 eV, which is 90% of their mean size, though those over 0.2 eV had the right sign in 93% of pairs. The only three in oxides (Ga₂O₃ and ZnO) were all about 0.4 eV too shallow (34 to 71% of their depth). HSE06's gaps of GaN and AlN are 8% too narrow, and the other hybrids' 5 to 16% too wide. Oxides' gaps may be further off.", "relaxation_energies": "Missed. 20 were too large by 0.17 eV on average (53% of the measured mean), as an offset and not a factor, and the other hybrids' were larger still. In GaN about 0.07 eV of that comes from how the measured ones are defined. Changes within a host were good to 28%, and those over 0.1 eV had the right sign in 96% of pairs. Ten phonon energies were 37% too low, largely as they leave out the ions beyond the cell.", "light": "Missed. All 16 energies were too low, by 0.45 eV on average (17%; DD-r²SCAN's missed by 12% and HISS's by 11%) and by up to 1.3 in ZnO, though changes over 0.2 eV within a host all had the right sign. Ten widths in GaN were within 11% on average, but their order was unreliable.", "cross_sections": "Missed badly. 30 of 44 got a value. The 16 that release under three times their relaxation energy were off by a median factor of 10, and by up to 10⁵. The other 14 were off by a median factor of about 6,000, and by up to 10¹⁰ or more, nearly all too low, as were all 7 at attractive centres.", "barriers": "Missed. The cross-sections' own had a value for only 11, which missed by 0.02 eV on average, or as much as their size. Of the 16 classical barriers on the curves, 8 were under 0.1 eV, and the rest were 0.12 to 2.3 eV. So a high barrier or a small cross-section here doesn't show that the real capture is slow."}, "known_error": "A random sample, of 69 levels of 25 defects, was repeated in HSE06 in a cell about twice as large, at one k-point. In gaps over 2 eV the levels moved by 0.3% of the gap on average, the relaxation energies by 1.5% of their mean and the barriers by 5% of theirs. In narrower gaps those were 1.3%, 7% and 27%, the last mostly in a few cases. Cross-sections typically moved under twofold, but at worst by over 10⁵ (in Ge). By the later, fuller set of those repeats, about one in nine distances between the minima, and one in seven Huang–Rhys factors, moved by 10% or more. Searching 26 crossings in all coordinates changed their barriers by about 20% of their mean, and lowered 5 by over 0.1 eV. In a small cell, VASP's HSE06 repeated 172 sums of the two relaxation energies to 0.3% of their mean in the wider gaps, and to 0.5% in the narrower. In one more it ended in another electronic state, and was 55% higher. A barrier that rests on an extended curve is rough. Searching 61 defects again, with three times the random moves, found a lower state at 7 of their 183 stable charges (4%).", "definitions": "Q is the mass-weighted distance along the straight line from the higher charge's minimum (x = 0) to the lower's (x = 1). A charge's relaxation energy is its energy at the other's structure above its own minimum. Its phonon energy is from the cell's curvature along Q about that minimum, and its Huang–Rhys factor counts the phonons in its relaxation. A barrier on the curves is the least classical energy at which the two states meet, with the carrier at its band's edge. Tunnelling or a crossing off the line can make a real activation energy far lower, and a repulsive centre's field adds to it. Marcus's is (released − λ)²/4λ, for the mean relaxation energy λ, where the two are within twofold. A capture is inverted if it releases more than the final charge's relaxation energy. Light's energies are vertical ones, between the level and that band's edge. They're given where they lie in the gap and both charges keep the carrier on the defect, and don't show that it glows. A width is at half height, for a Gaussian. It takes one vibration along the line for all those in the cell, and so is narrower than they would give wherever soft and stiff ones both take part. A cross-section is for direct capture by many phonons alone, into one final structure, and is the coefficient over √(3kT/m), with the density-of-states mass. It leaves out capture through excited or hydrogen-like states, other vibrations, Auger capture and light, so a real one can be far larger. The carrier is taken to be in its band, though many oxides trap holes by themselves. A host's atom between the sites, with an empty site beside it, has sometimes just swung aside by about 1 Å, with its bonds whole. A small v is a vacancy.", "notes_with_values_in_HSE06_unless_they_name_another_method": ["In this host HSE06 traps a hole with no defect, about 0.12 eV from its band's edge. So a defect binds one only by as much as its level is deeper than that.", "Some of these results are doubtful; see the notes after them."], "band_gap_eV": {"HSE06": 2.6, "DD-r²SCAN": 3.52, "HISS": 3.55, "r²SCAN": 1.67}, "level_above_valence_band_eV": {"HSE06": 0.65, "DD-r²SCAN": 0.86, "HISS": 1.04, "r²SCAN": -0.34}, "distance_between_the_minima_u½Å": {"HSE06": 6.59, "DD-r²SCAN": 6.52, "HISS": 6.84, "r²SCAN": 6.05}, "longest_move_of_an_atom_Å": {"HSE06": 0.98, "DD-r²SCAN": 0.96, "HISS": 1.05, "r²SCAN": 0.82}, "part_of_each_relaxation_energy_from_ions_beyond_the_cell_eV": 0.22, "states": [{"charge": 2, "net_spin_μB": 0, "structure_in_HSE06": "One O lies between the sites, with 1 N at 1.55 Å, 1 In at 2.04 Å and 1 Zr at 2.05 Å. One N lies 0.34 Å from a 4-fold site of O, with 1 O at 1.55 Å, 1 Zr at 2.12 Å and 2 In at 2.23 to 2.31 Å. One Zr lies on a 6-fold site of In, with 5 O at 1.99 to 2.19 Å and 1 N at 2.12 Å. A 4-fold site of O is empty, 1.09 Å from the O, 2.63 Å from the N and 2.46 Å from the Zr.", "relaxation_is_a_rough_one_from_an_extended_curve_in": "r²SCAN", "relaxation_energy_eV": {"HSE06": 1.5, "DD-r²SCAN": 1.56, "HISS": 1.88, "r²SCAN": 0.67}, "phonon_energy_meV": {"HSE06": 47, "DD-r²SCAN": 46, "HISS": 52, "r²SCAN": 38}, "Huang_Rhys_factor": {"HSE06": 31.0, "DD-r²SCAN": 32.0, "HISS": 35.0, "r²SCAN": 15.0}}, {"charge": 1, "net_spin_μB": 1, "structure_in_HSE06": "One N lies on a 4-fold site of O, with 3 In at 2.16 to 2.49 Å, 1 Zr at 2.17 Å and 2 O at 2.74 to 2.78 Å. One Zr lies on a 6-fold site of In, with 5 O at 2.05 to 2.20 Å and 1 N at 2.17 Å. Those two atoms are 2.17 Å apart.", "relaxation_is_a_rough_one_from_an_extended_curve_in": "HSE06, DD-r²SCAN, HISS and r²SCAN", "relaxation_energy_eV": {"HSE06": 4.11, "DD-r²SCAN": 4.47, "HISS": 4.77, "r²SCAN": 3.54}, "phonon_energy_meV": {"HSE06": 33, "DD-r²SCAN": 34, "HISS": 35, "r²SCAN": 31}, "Huang_Rhys_factor": {"HSE06": 120.0, "DD-r²SCAN": 130.0, "HISS": 130.0, "r²SCAN": 110.0}}], "electron_capture": {"reaction": "N_O–Zr_In(+2) + e⁻ → N_O–Zr_In(+1)", "centre": "attractive", "energy_released_eV": {"HSE06": 1.96, "DD-r²SCAN": 2.66, "HISS": 2.51, "r²SCAN": 2.0}, "barrier_rests_on_an_extended_curve_in": "HSE06 and r²SCAN", "no_cross_section": "No usable electron–phonon coupling was obtained."}, "hole_capture": {"reaction": "N_O–Zr_In(+1) + h⁺ → N_O–Zr_In(+2)", "centre": "repulsive", "energy_released_eV": {"HSE06": 0.65, "DD-r²SCAN": 0.86, "HISS": 1.04, "r²SCAN": -0.34}, "no_cross_section": "No usable electron–phonon coupling was obtained."}, "agreement_between_methods": {"the_level_lies": {"in the gap's lower half": "HSE06, DD-r²SCAN and HISS", "outside the gap": "r²SCAN"}, "the_lower_barrier_on_the_curves_is": {"the electron's": "HSE06, DD-r²SCAN and r²SCAN", "neither, within 0.05 eV or both too high": "HISS"}, "the_electron's_capture_is": {"not inverted": "HSE06, DD-r²SCAN, HISS and r²SCAN"}, "the_hole's_capture_is": {"not inverted": "HSE06, DD-r²SCAN, HISS and r²SCAN"}, "range_of_λ_among_the_hybrids_as_percent_of_its_mean": 17}, "atoms_in_HSE06": {"orbital_that_takes_the_carrier": "By Löwdin's projections at x = 0.44 and one k-point, which can make like atoms differ, it has 57% on N1 (mostly p) and 24% on O1 (mostly p), and 1% on the half of the atoms that is furthest from the defect.", "bonds_and_near_distances_that_change_most_Å_from_+2_to_+1": ["O1–N1 1.553 → 2.740", "In4–O1 3.235 → 2.264", "O1–In5 3.004 → 2.270", "O1–Zr1 2.045 → 2.185", "In1–O8 2.078 → 2.191", "In1–O1 2.040 → 2.134"], "columns": "atom | place at x = 0, in Å from the defect's middle | move to x = 1, in Å | moments at x = 0 and 1, in μB | Bader charges likewise", "nearest_atoms": ["N1 | -1.35 -0.08 -0.24 | -0.24 0.05 -0.01 | 0.00 0.71 | -0.94 -1.24", "Zr1 | 0.03 -0.83 1.19 | 0.00 0.14 -0.15 | 0.00 0.02 | 2.65 2.67", "O1 | 0.13 0.32 -0.50 | 0.95 0.23 0.08 | 0.00 0.07 | -0.95 -1.32", "O2 | -1.10 -2.27 1.97 | 0.02 0.10 -0.06 | 0.00 0.01 | -1.34 -1.34", "In1 | -0.46 1.79 -1.78 | 0.14 -0.17 0.17 | 0.00 0.04 | 1.96 1.95", "O3 | 1.18 -2.14 0.08 | -0.09 -0.02 -0.01 | 0.00 0.00 | -1.34 -1.35", "O4 | 1.57 0.11 2.24 | -0.04 -0.02 0.04 | 0.00 0.00 | -1.34 -1.34", "O5 | -1.14 0.48 2.50 | -0.02 0.04 -0.05 | 0.00 0.01 | -1.35 -1.35", "In2 | -2.50 -0.99 -1.91 | -0.06 -0.01 -0.01 | 0.00 0.01 | 1.93 1.93", "In3 | -2.48 1.53 0.98 | -0.08 0.02 0.00 | 0.00 0.02 | 1.93 1.94", "In4 | 2.61 1.62 1.11 | -0.08 -0.04 -0.14 | 0.00 0.00 | 1.94 1.98", "In5 | 2.63 -1.15 -1.28 | -0.09 0.16 0.05 | 0.00 0.00 | 1.95 1.97", "O6 | 3.72 0.18 0.01 | 0.17 0.03 0.00 | 0.00 0.01 | -1.29 -1.31", "O7 | -3.50 -2.08 -0.35 | -0.03 -0.03 0.00 | 0.00 0.03 | -1.31 -1.30", "O8 | -1.64 3.11 -2.87 | 0.07 -0.11 0.09 | 0.00 0.00 | -1.30 -1.31"]}, "curves_in_HSE06": {"columns": "x | Q in u½Å | the cell's energy in eV above its own minimum, of N_O–Zr_In(+2) | of N_O–Zr_In(+1). Brackets mark a point that the curve leaves out, as one charge's electrons are changing their state there or before it, and a dash one that wasn't obtained.", "points": ["-0.35 | -2.30 | 2.679 | (4.809)", "-0.28 | -1.86 | 1.464 | (3.597)", "-0.20 | -1.35 | 0.638 | (2.774)", "-0.15 | -0.96 | 0.279 | (2.417)", "0.00 | 0.00 | 0.000 | (2.140)", "0.11 | 0.73 | 0.092 | (2.232)", "0.22 | 1.46 | 0.293 | (2.400)", "0.33 | 2.20 | 0.527 | 1.867", "0.44 | 2.93 | 0.749 | 1.305", "0.56 | 3.66 | 0.931 | 0.854", "0.67 | 4.39 | 1.061 | 0.499", "0.78 | 5.13 | 1.146 | 0.234", "0.89 | 5.86 | 1.206 | 0.063", "1.00 | 6.59 | 1.277 | 0.000", "1.17 | 7.71 | 1.552 | 0.178", "1.30 | 8.59 | 2.046 | 0.641", "1.43 | 9.43 | 2.861 | 1.442", "1.55 | 10.23 | (4.068) | 2.645"]}, "host_crystal": {"primitive_cell_Å": ["5.0785 5.0785 5.0785", "5.0785 -5.0785 -5.0785", "-5.0785 5.0785 -5.0785"], "supercell_matrix": [[-1, 1, 0], [-1, -1, -2], [-1, -2, -1]], "nearest_image_Å": 14.4, "means_over_directions_in_r²SCAN": {"optical_permittivity": 4.31, "static_permittivity": 10.5, "mean_longitudinal_optical_phonon_meV": 70}, "masses_of_one_band_and_valley_in_HSE06": {"electron": {"density_of_states": 0.22, "harmonic_mean": 0.22}, "hole": {"density_of_states": 5.0, "harmonic_mean": 4.4}}}, "notes_on_the_results": {"notes_with_values_in_HSE06_unless_they_name_another_method": ["This N_O–Zr_In(+2) lies 0.85 eV above the lowest that was found at that charge, and so is metastable. The level between the two charges' lowest states is at 1.49 eV from the valence band's edge.", "At the other charge's structure N_O–Zr_In(+2) has a lower electronic state than the one whose values are given: by 0.65 eV in HSE06 (net spin 2 μB), 0.89 eV in DD-r²SCAN (net spin 2 μB) and 0.88 eV in HISS (net spin 2 μB).", "N_O–Zr_In(+1) is never the lowest charge (a negative U), by at least 0.03 eV: +2 and 0 are equal at 1.46 eV from the valence band's edge.", "In the search for starts this pair at +2 and +1 lay above its separated parts at every Fermi level, so there it isn't bound, and would last only while they can't move.", "In HSE06, DD-r²SCAN, HISS and r²SCAN an atom moves by over 0.6 Å, so one straight vibration describes the change only roughly.", "In r²SCAN the level lies outside the gap, so one of the two charges would give up its carrier to a band."]}, "run_times": ["HSE06 relaxation and search for lower electronic states in our DFT code, 4 runs (160 atoms): 28 to 36 s each on one H100.", "HSE06 in our DFT code: both charges' relaxations, the points of both curves, and the searches for lower electronic states (160 atoms): 329 s on one H100.", "HSE06 relaxation of the perfect supercell, and band edges in the primitive cell, in our DFT code (160 atoms): 18 s on one H200.", "DD-r²SCAN in our DFT code: both charges' relaxations, the points of both curves, and the searches for lower electronic states (160 atoms): 448 s on one H100.", "DD-r²SCAN relaxation of the perfect supercell, and band edges in the primitive cell, in our DFT code (160 atoms): 17 s on one H100.", "HISS in our DFT code: both charges' relaxations, the points of both curves, and the searches for lower electronic states (160 atoms): 543 s on one H100.", "HISS relaxation of the perfect supercell, and band edges in the primitive cell, in our DFT code (160 atoms): 38 s on one H200.", "r²SCAN in our DFT code: both charges' relaxations, the points of both curves, and the searches for lower electronic states (160 atoms): 1,624 s on 32 vCPUs (AMD EPYC 9755).", "r²SCAN relaxation of the perfect supercell, and band edges in the primitive cell, in our DFT code (160 atoms): 28 s on 32 vCPUs (AMD EPYC)."]}